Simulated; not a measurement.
{"film": "amorphous In–Ga–Zn oxide (In:Ga:Zn = 3:2:1)", "defect": "an oxygen vacancy", "method": "Plane-wave PAW DFT in VASP 6.6.1, with the potentials In_d, Ga_d_GW, Zn, O and H, at 450 eV, in a periodic amorphous cell of about 72 metal atoms, made self-consistent at the one k-point (¼, ¼, ¼). Each run begins with a rough one in PBEsol, which in a charged cell gives a BRMIX warning, as it starts from neutral atoms. Every run is a single point at a structure that r²SCAN relaxed in our DFT code, in a cell that a learned potential had quenched. A defect's structure is a minimum from a search about one site. It needn't be the lowest there, nor its charge the stable one. The cell has one defect for about 100 O, and a uniform background cancels any charge. Its O are matched to the perfect film's by the least movement, which also names any vacant site, and a distance from the defect is from the nearest of that site and its H. r²SCAN and LAK are meta-GGAs, and HSE06 is a screened hybrid. A quadrupole coupling, as NMR sees it, is C_Q = eQV_zz/h, where V_zz is the largest principal value in size of the electric field gradient at the nucleus, with the atoms at rest and no spin. η is that tensor's asymmetry, from 0 to 1, and near 1 the sign of C_Q means little. Q is 2.85783 for ²H, −25.58 for ¹⁷O, 772 for ¹¹⁵In, 107 for ⁷¹Ga and 122 for ⁶⁷Zn, in mb (Pyykkö, Mol. Phys. 116, 1328, 2018), the last good to 8%. The cores are frozen, so their polarisation is left out. The atoms described are any H, any hydroxyl's O, the nearest metal to any H on metal and, where electrons are trapped, the nearby metal or pair of metals whose spheres gain most s electrons in r²SCAN. Beside an H, those must also match the metals that hold the electrons in our DFT code. If that leaves no O or no metal, the most changed one is added, which is that within 4 Å whose 1s level the defect moves most, up or down. In, Ga and Zn count as bonded to O within 2.65, 2.35 and 2.5 Å, and to H within 2.45, 2.2 and 2.25, and H to O within 1.3.", "film's_making": "The film is modelled by 8 cubic, periodic and stoichiometric cells of 174 atoms, with no surface and no hydrogen of their own. A learned potential cooled each from a melt, at 10 K/ps from 1,900 to 700 K, at no pressure. r²SCAN relaxed the cells to zero pressure, though a cube keeps a shear stress of about 1 GPa, and aged them: it put a vacancy (neutral, and +2) or a proton at each O, or a hydride beside each metal atom, relaxed, undid that and relaxed again, and kept any form that was over 0.04 eV lower with no O–O or metal–metal bond. A wider search can still find lower ones. A sputtered or ALD film isn't made so, and its structure may differ.", "known_errors": "Against PySCF's r²SCAN with all electrons in 11 small molecules, the gradients at In, Ga and Zn were on average 10 to 12% too small with the usual potentials, and 2 to 4% with semicore ones, which free the next s and p shells. With either they were about 4% too small at O, and 3% too large at H. In four cells of amorphous InGaZnO₄, semicore potentials raised In's by 10%, Ga's by 9% and Zn's by 4%. No value here is corrected for that. In five defects' cells with the usual potentials, a cutoff of 600 eV or four k-points moved an element's in r²SCAN by under 1% on average. No larger cell was tried, and no second code has repeated a film.", "lab_check": "Against seven measured couplings of Zn, Ga and O in crystalline oxides and hydroxides, r²SCAN's median miss was 20%, which misses our bar of 15%, LAK's 20% and HSE06's 18%. r²SCAN's were 20 to 26% too small at three Ga, 43% at the one Zn, and up to 17% too large at three O. With semicore potentials, which we tried afterwards, its median miss was 18%. We found none at In or H, or in a film.", "series": "Quadrupole couplings: oxygen vacancies in amorphous In–Ga–Zn oxide (In:Ga:Zn = 3:2:1)", "cell": {"name": "cell 3, site 121", "atoms_with_no_defect": "In36 Ga24 Zn12 O102", "side_Å": 12.99, "film's_density_g/cm³": 6.15}, "charge": "+2", "metals_about_the_vacant_site_in_the_perfect_film": "InGa2", "atoms_within_4_Å_of_the_defect_or_described_below,_by_their_numbers_in_this_cell,_xyz_in_Å": "the vacant site: 0.00 0.00 0.00; O 133: 0.56 0.02 1.68; In 24: 0.49 -1.77 0.40; O 162: -1.04 -1.62 -1.03; Ga 45: -1.00 0.95 1.73; O 154: -0.80 2.32 0.45; Ga 37: -1.47 -0.31 -2.21; O 141: 2.00 -1.90 -1.27; O 110: 0.10 0.10 -3.09; O 87: -1.17 -2.47 1.62; O 157: -2.25 1.29 -1.87; O 84: -2.51 -0.12 1.98; Ga 47: 1.44 -1.13 -2.87; O 75: 2.42 2.39 -0.48; O 163: 2.22 -2.09 1.67; Ga 55: -1.77 2.83 -1.06; Ga 46: 2.48 2.24 1.35; Ga 38: -2.80 -2.29 0.74; In 28: 1.66 -0.75 3.40; O 138: -3.70 -1.22 -0.49; O 144: 3.68 0.77 1.17; O 142: 0.56 -3.90 -0.40; O 101: 2.94 0.13 -2.66; O 85: -1.22 2.22 3.08", "about_this_form": ["The film doesn't go back once this defect is undone, so its changes include a lasting rearrangement."], "nuclei": [{"nucleus": "¹⁷O of atom 84", "is": "the most changed O within 4 Å", "neighbours_(and_how_many_O_each_metal_has)": "Ga at 1.87 Å (4 O), Zn at 1.95 Å (4 O), In at 2.07 Å (4 O)", "from_the_defect_Å": 3.2, "in_the_perfect_film": "Ga at 1.94 Å (5 O), Zn at 1.94 Å (4 O), In at 2.03 Å (5 O)", "moved_from_there_Å": 0.49, "in_the_perfect_film_in_r²SCAN": {"C_Q_MHz": 3.74, "η": 0.84}, "C_Q_MHz": {"r²SCAN": 4.19, "LAK": -3.96, "HSE06": 4.35}, "η": {"r²SCAN": 0.97, "LAK": 1.0, "HSE06": 0.91}}, {"nucleus": "⁷¹Ga of atom 55", "is": "the most changed metal within 4 Å", "neighbours": "O at 1.81, 1.81, 1.86 and 1.94 Å; nearest metal Zn at 3.11 Å", "from_the_defect_Å": 3.5, "in_the_perfect_film": "O at 1.89, 1.91, 1.95, 1.95 and 2.07 Å; nearest metal Zn at 2.93 Å", "moved_from_there_Å": 0.39, "in_the_perfect_film_in_r²SCAN": {"C_Q_MHz": 9.1, "η": 0.69}, "C_Q_MHz": {"r²SCAN": -23.9, "LAK": -24.1, "HSE06": -24.8}, "η": {"r²SCAN": 0.68, "LAK": 0.69, "HSE06": 0.67}}], "other_atoms_within_4_Å": {"columns": "the atom (and its neighbours), its distance from the defect in Å, C_Q in MHz in the perfect film in r²SCAN, the same here in r²SCAN, LAK and HSE06, and η here in r²SCAN", "rows": ["O 133 (In2Ga, was In2Ga2) 1.77 4.92 4.20 3.91 4.40 0.56", "In 24 (6 O) 1.88 -238 188 185 197 0.72", "O 162 (In2Ga, was In2Ga2) 2.18 3.12 4.48 4.33 4.60 0.53", "Ga 45 (4 O, was 5 O) 2.22 12.9 19.2 19.2 19.8 0.51", "O 154 (InGa2) 2.50 4.27 5.02 4.69 5.21 0.62", "Ga 37 (4 O) 2.67 -13.6 17.1 -17.1 17.7 0.99", "O 141 (InGa2) 3.03 5.36 3.99 3.83 4.10 0.29", "O 110 (Ga2Zn) 3.09 5.66 5.06 4.66 5.30 0.43", "O 87 (InGaZn, was In2Zn2) 3.18 -2.59 4.85 4.54 5.03 0.78", "O 157 (InGa2) 3.20 5.49 5.16 4.83 5.37 0.61", "Ga 47 (5 O) 3.41 12.1 -19.2 -19.3 -20.1 0.51", "O 75 (In2Ga) 3.43 5.99 5.55 5.12 5.81 0.23", "O 163 (In3Zn) 3.47 -2.29 2.10 2.05 2.17 0.43", "Ga 46 (4 O, was 5 O) 3.60 19.1 -24.1 -24.2 -25.2 0.37", "Ga 38 (4 O) 3.69 21.2 -25.4 -25.6 -26.3 0.54", "In 28 (5 O) 3.86 247 269 265 282 0.26", "O 138 (InGa2) 3.93 4.39 4.07 3.81 4.23 0.66", "O 144 (In2Ga2) 3.94 2.50 3.23 3.05 3.39 0.58", "O 142 (In3Ga, was In2Zn) 3.96 3.41 2.13 2.04 2.22 0.94", "O 101 (In3Ga, was In2Ga) 3.97 3.64 1.82 1.64 1.91 0.48", "O 85 (In2Ga2, was InGa2) 3.98 4.15 -3.19 -3.04 -3.24 0.91"]}, "run_times": ["r²SCAN ground state, with core levels and field gradients, in VASP, 2 runs (173 to 174 atoms): 565 to 928 s each on 16 vCPUs (AMD EPYC, Intel Xeon).", "LAK ground state, with core levels and field gradients, in VASP (173 atoms): 824 s on 16 vCPUs (AMD EPYC).", "HSE06 ground state, with core levels and field gradients, in VASP (173 atoms): 4,426 s on 16 vCPUs (AMD EPYC)."]}